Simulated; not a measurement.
{"formula": "SnNb(PO4)3", "space_group": "R3c", "property": "phonon spectrum", "method": {"name": "harmonic phonons by finite displacements in r²SCAN", "program": "Our DFT code for the forces and phonopy 4.13 for the interpolation, with our own scripts for the force constants and sums", "known_error": "In our tests of r²SCAN, 11 of 136 crystals with a measured structure had an imaginary mode, and in 7 crystals whose lowest mode was at 20i to 73i cm⁻¹, VASP's lay within 9 cm⁻¹ of it."}, "notes": ["The force constants are from frozen waves at 4 distinct wavevectors, on a superlattice that is at least 17 Å across.", "The LO–TO splitting is from Born charges and ε∞ found by perturbation theory in our DFT code with r²SCAN.", "The zone's boundary is listed only where a wave doubles the cell.", "The dispersion's lines are in the reciprocal axes of the conventional cell, and run from Γ up to the wave that doubles the primitive cell. A point with * is interpolated, which is least sure for the lowest branches, and can make a real mode imaginary. At ζ = 0 the longitudinal modes have their shift for that direction. Only the lowest and the highest modes are listed, and … stands for the rest.", "A negative frequency is an imaginary one.", "Wavevectors q are in the reciprocal axes of the conventional cell.", "The values leave out spin–orbit coupling.", "The remaining notes are on the crystal's structure and ground state.", "In a wide-gap oxide of Ti, V, Nb, Ta, Mo or W, the gap in r²SCAN is typically 0 to 15% below the measured edge of absorption, by our tests."], "caution": "Some of these results are doubtful; see the notes after them.", "values": {"has_imaginary_modes": true, "most_imaginary_frequency_cm-1": -47, "most_imaginary_at": "Γ", "highest_frequency_cm-1": 1288, "optical_frequencies_at_gamma_cm-1": [-47, 17, 17, 101, 101, 106, 115, 115, 133, 133, 144, 154, 156, 156, 156, 156, 167, 171, 171, 194, 194, 204, 204, 207, 233, 233, 234, 239, 239, 240, 266, 281, 281, 300, 301, 301, 303, 310, 310, 326, 326, 350, 360, 360, 375, 390, 390, 405, 405, 410, 413, 413, 429, 429, 435, 439, 440, 536, 536, 555, 555, 556, 562, 570, 570, 578, 594, 594, 597, 620, 628, 628, 654, 654, 662, 911, 911, 924, 926, 926, 996, 996, 1016, 1029, 1029, 1104, 1104, 1111, 1117, 1117, 1137, 1137, 1138, 1150, 1155, 1155, 1199, 1243, 1288], "frequencies_at_zone_boundary_cm-1": {"q = (1/2, 0, 1/2)": [-24, -24, 48, 48, 71, 71, 98, 98, 106, 106, 110, 110, 137, 137, 152, 152, 163, 163, 170, 170, 182, 182, 192, 192, 207, 207, 215, 215, 222, 222, 243, 243, 248, 248, 259, 259, 306, 306, 312, 312, 323, 323, 342, 342, 356, 356, 378, 378, 398, 398, 405, 405, 414, 414, 421, 421, 427, 427, 441, 441, 544, 544, 553, 553, 566, 566, 575, 575, 582, 582, 589, 589, 635, 635, 639, 639, 655, 655, 917, 917, 924, 924, 987, 987, 1014, 1014, 1035, 1035, 1113, 1113, 1115, 1115, 1124, 1124, 1142, 1142, 1147, 1147, 1213, 1213, 1275, 1275], "q = (0, 0, 3/2)": [25, 25, 75, 75, 75, 75, 102, 102, 102, 102, 120, 120, 130, 130, 130, 130, 148, 148, 186, 186, 186, 186, 191, 191, 202, 202, 220, 220, 220, 220, 248, 248, 248, 248, 260, 260, 310, 310, 312, 312, 312, 312, 342, 342, 342, 342, 397, 397, 397, 397, 397, 397, 420, 420, 420, 420, 432, 432, 440, 440, 551, 551, 551, 551, 559, 559, 579, 579, 579, 579, 588, 588, 643, 643, 643, 643, 648, 648, 917, 917, 917, 917, 1013, 1013, 1013, 1013, 1014, 1014, 1114, 1114, 1114, 1114, 1123, 1123, 1144, 1144, 1144, 1144, 1214, 1214, 1276, 1276], "q = (0, 1/2, 1)": [39, 55, 59, 67, 71, 76, 77, 89, 90, 106, 106, 111, 112, 113, 123, 139, 145, 148, 161, 164, 176, 186, 192, 205, 209, 220, 224, 230, 233, 238, 239, 243, 244, 272, 275, 285, 298, 300, 302, 310, 318, 321, 338, 339, 353, 354, 373, 374, 394, 396, 399, 401, 410, 414, 420, 423, 426, 433, 440, 441, 536, 550, 555, 556, 563, 566, 567, 573, 576, 589, 591, 595, 629, 631, 641, 650, 652, 653, 911, 914, 919, 928, 992, 1004, 1007, 1017, 1024, 1026, 1105, 1110, 1112, 1116, 1124, 1128, 1140, 1154, 1154, 1155, 1208, 1213, 1268, 1279]}, "dispersion_cm-1": {"(ζ, 0, 0)": {"ζ = 0": [-47, 0, 0, 0, 17, 17, 101, 101, 106, 115, 116, 133, 133, 144, 154, 156, 156, 156, "…", 1155, 1199, 1243, 1245, 1288], "ζ = 3/4*": [-24, 27, 57, 59, 70, 74, 87, 90, 105, 111, 116, 118, 125, 140, 140, 148, "…", 1154, 1209, 1214, 1270, 1279], "ζ = 3/2": [39, 55, 59, 67, 71, 76, 77, 89, 90, 106, 106, 111, 112, 113, 123, "…", 1155, 1208, 1213, 1268, 1279]}, "(ζ, ζ, 0)": {"ζ = 0": [-47, 0, 0, 0, 17, 17, 101, 101, 106, 115, 116, 133, 133, 144, 154, 156, 156, 156, "…", 1155, 1199, 1243, 1245, 1288], "ζ = 1/3*": [-5, 14, 51, 56, 61, 72, 76, 92, 101, 108, 112, 117, 120, 135, 140, "…", 1155, 1210, 1212, 1274, 1274], "ζ = 1/2": [39, 55, 59, 67, 71, 76, 77, 89, 90, 106, 106, 111, 112, 113, 123, "…", 1155, 1208, 1213, 1268, 1279]}, "(0, 0, ζ)": {"ζ = 0": [-47, 0, 0, 0, 17, 17, 101, 101, 106, 115, 115, 133, 133, 144, 154, 156, 156, 156, 156, 170, 171, 171, 194, 194, 204, 204, "…", 1155, 1155, 1199, 1221, 1263, 1288], "ζ = 3/4*": [-35, 32, 36, 36, 60, 60, 93, 93, 104, 114, 114, 136, 136, 138, 143, 150, 150, 160, 167, 176, 176, 182, "…", 1152, 1152, 1206, 1219, 1266, 1285], "ζ = 3/2": [25, 25, 75, 75, 75, 75, 102, 102, 102, 102, 120, 120, 130, 130, 130, 130, 148, 148, 186, 186, 186, 186, 191, 191, 202, 202, 220, 220, 220, 220, 248, 248, 248, 248, 260, 260, 310, 310, 312, 312, 312, 312, 342, 342, 342, 342, "…", 1114, 1114, 1114, 1114, 1123, 1123, 1144, 1144, 1144, 1144, 1214, 1214, 1276, 1276]}}, "density_of_states": {"bin_width_cm-1": 100, "percent_of_modes": [8, 15, 12, 13, 10, 12, 6, 0, 0, 6, 4, 10, 4], "percent_imaginary": 0.5}, "mean_frequency_cm-1": null, "zero_point_energy_meV_per_atom": null, "vibrational_entropy_J_per_K_mol_atoms": null, "isochoric_heat_capacity_J_per_K_mol_atoms": null}, "structure": {"cell": {"a": 8.679, "c": 22.461}, "sites": [["Sn", "6a", 0, 0, -0.0006], ["Nb", "6a", 0, 0, 0.2125], ["P", "18b", 0.0028, 0.2862, 0.1044], ["O", "18b", 0.0368, 0.2013, 0.7609], ["O", "18b", 0.0392, 0.209, 0.0493], ["O", "18b", 0.1575, 0.4716, 0.1132], ["O", "18b", 0.1666, 0.4689, 0.8259]], "relaxed_in": "r²SCAN", "starting_structure": "a calculated one from the Materials Project"}, "ground_state": {"method": "r²SCAN", "program": "our DFT code", "energy_above_hull_meV_per_atom": 0, "magnetic_order": "none"}, "notes_on_the_results": {"notes": ["There are imaginary modes at 2 of the 4 wavevectors that were calculated. The lowest calculated mode is 47i cm⁻¹ at Γ. It has 97% of its kinetic energy on O, and moves the atoms mostly perpendicular to c. O moves furthest. So the crystal would distort at 0 K, unless zero-point motion prevents it. Heat can make such a structure stable, which harmonic phonons can't show.", "The optical frequencies at Γ are without the shift of the longitudinal modes, which takes none above the highest.", "The sums over the modes don't count as values, since they need every mode to be real. With every imaginary mode, which is 0.5% of all, taken as a real one of the same size, the sums over the zone give a mean frequency of 504 cm⁻¹, a zero-point energy of 93.7 meV per atom, and at 298 K an entropy of 17.2 and a heat capacity of 16.0 J/(K·mol of atoms). The lowest gap in the spectrum runs from 285 to 296 cm⁻¹."]}, "run_times": {"this_property": ["Our DFT code, r²SCAN single point (34 atoms, 32 k-points): 29 s on 4 vCPUs (AMD EPYC).", "Our DFT code, r²SCAN single point, 153 runs: from 9 s (34 atoms, 32 k-points) to 40 s (68 atoms, 16 k-points) on 16 vCPUs (AMD EPYC), summing to 60 min.", "Our DFT code, r²SCAN DFPT permittivity and Born charges with their ground state (34 atoms, 25 k-points, further k-points of its own for the field's response): 19 s on 16 vCPUs (AMD EPYC).", "phonopy, phonon spectrum and thermal properties from given force constants (34 atoms): 11 s on 4 vCPUs (AMD EPYC).", "phonopy, phonon density of states from given force constants (34 atoms): 5 s on 4 vCPUs (AMD EPYC).", "phonopy, phonon dispersion from given force constants (34 atoms): 2 s on 4 vCPUs (AMD EPYC).", "Together these used 16 vCPU-hours."]}}